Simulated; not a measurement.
{"formula": "Ba2CaTeO6", "space_group": "Fm-3m", "property": "point defect", "of": {"defect": "La on Ca's site"}, "method": {"name": "r²SCAN supercell at one k-point, searched from several starting structures in PBEsol, corrected for its size, and set against HSE06's band edges", "program": "VASP 6.6.1, with our DFT code for the band edges and the permittivity, and pydefect 0.10.1 for the correction", "known_error": "Twenty donors' levels were 0.15 eV from measured ones on average, but the seven deeper than 0.1 eV were 0.4 off and the worst 1.4; formation energies were 0.5 eV off for Schottky and Frenkel pairs, nearly all in halides, and a like calculation of neutral oxygen vacancies was 0.8 eV off."}, "notes": ["Charges from +1 to −1 were calculated, in a supercell of 60 atoms whose images lie 10.3 Å apart. There, at one mean-value k-point, away from Γ, VASP relaxed ten defect structures with PBEsol, and then, with r²SCAN, the best at each charge that the defect held. A relaxation stops, often at its first step in the second functional, once it is predicted to gain under 4 meV more in the first or 8 meV in the second, and that gain is counted. One that runs out of steps may have up to 50 meV left. The size correction (after Kumagai and Oba) uses a static permittivity of 17.1.", "Where La has a partly filled d or f shell, its levels are less sure, since r²SCAN misplaces such a shell.", "The remaining notes are on the crystal's structure and ground state.", "The gap in r²SCAN is typically 20 to 30% too narrow, by our tests."], "caution": "Some of these results are doubtful; see the notes after them.", "structure": {"cell": {"a": 8.409}, "sites": [["Ba", "8c", 0.25, 0.25, 0.25], ["Ca", "4a", 0, 0, 0], ["Te", "4b", 0.5, 0.5, 0.5], ["O", "24e", 0.2705, 0, 0]], "relaxed_in": "r²SCAN", "starting_structure": "a calculated one from the Materials Project"}, "values": {"host_band_gap_eV": 5.22, "stable_charges": null, "transition_levels": [{"charges": "+1/0", "above_valence_band_eV": null, "below_conduction_band_eV": null}, {"charges": "0/-1", "above_valence_band_eV": null, "below_conduction_band_eV": null}], "formation_energy_with_fermi_level_at_valence_band_top_eV": {"+1": -2.7, "0": null, "-1": 6.38}, "formation_energy_with_fermi_level_in_mid_gap_eV": -0.09, "growth_for_these_energies": {"favours_the_defect": "most", "chemical_potentials_from_elements_at_0_K_eV": {"La": -5.92, "Ca": -5.11}, "in_equilibrium_with": ["solid Ba₃TeO₆ (structure by analogy)", "solid BaTe from the Materials Project", "solid La₂O₃ from the Materials Project", "solid BaLa₂TeO₇ (structure by analogy)"]}, "unpaired_electrons": {"+1": 0, "0": 1, "-1": 0}}, "ground_state": {"method": "r²SCAN", "program": "our DFT code", "energy_above_hull_meV_per_atom": 0, "magnetic_order": "none"}, "notes_on_the_results": {"notes": ["Aligned by the mean electrostatic potential, HSE06's valence-band top lies 0.81 eV below r²SCAN's, and its conduction-band bottom 0.29 eV above r²SCAN's, whose gap is 4.13 eV with the supercell's settings. These values leave out spin–orbit coupling, which hardly changes the ground state's gap. Unless it is said below, a deep level stays put while those edges move, so its depth changes by that edge's shift.", "The charges' crossing (+1/−1) lies 4.54 eV above the valence-band top.", "At a charge of +1, it has 6 O at 2.31 Å, where Ca had 6 O at 2.27 Å. At a charge of −1, it has 6 O at 2.15 to 2.35 Å, where Ca had 6 O at 2.27 Å. At a charge of 0 the defect has the localised electron. 27% of its orbital is on one Te, with 63% in all on six O nearby. The Te's 6 bonds to O, of 1.92 Å, lengthen by 0.11 Å.", "The following capture's numbers are only for information, and aren't settled, since the energy of one of its two charges isn't. At a charge of 0 the defect can capture a hole from the valence-band top, which frees 4.25 eV. The atoms then move, by 2.2 amu^½ Å in mass-weighted distance, and give 1.46 eV to phonons, so the emission peaks at 2.79 eV. Of that relaxation, 0.37 eV is the correction for the cell's size, mostly for the ions' polarisation beyond it. The motion and its forces are only those within the cell. By the forces that set off that motion, the phonons' mean energy is 78 meV, and so the Huang–Rhys factor is 19. That makes the band 0.79 eV wide at half its height in the cold, and 0.83 eV at 300 K. The two states' parabolas cross 1.3 eV up, which is the classical barrier to capture without light. Any error in HSE06's gap passes into these energies.", "At a charge of 0 the electron is loosely trapped. In our tests such ones came out up to 1.1 eV deeper than in HSE06, so that charge's energy and levels aren't settled.", "These numbers aren't settled, and are only for information. The charges that came out stable are +1, 0 and −1. With the Fermi level at the valence-band top, the formation energy came out at 1.55 eV at a charge of 0. A localised carrier's energy is from an orbital of the distorted cell without it, and moves with its band edge from r²SCAN to HSE06. Counted from the valence-band top, the runs put the level (+1/0) at 4.25 eV and the level (0/−1) at 4.84 eV.", "O₂ is taken as no richer than at 1000 K and 1 bar, and all else is at 0 K. With the Fermi level less than 2.70 eV above the valence-band top its energy is below zero, so it would form until it had pushed the Fermi level back.", "Only the nearest neighbours are listed, so longer bonds may be left out. HSE06 often makes so wide a gap too narrow, by a few tenths of an eV or, in the widest, by over 2 eV, so levels may lie further from one edge or both than is given, and one just inside the true gap may be missed. The edges' error also passes into the formation energies of charged states, and of those with a shallow or localised carrier."]}, "run_times": {"this_property": ["Our DFT code, HSE06 single point with band energies (10 atoms, 4×4×4 k-mesh, bands at 1 k-point): 30 s on 16 vCPUs (AMD EPYC).", "Our DFT code, r²SCAN single point with band energies (10 atoms, 5×5×5 k-mesh, bands at 4 k-points): 4 s on 4 vCPUs (AMD EPYC).", "Our DFT code, r²SCAN DFPT Γ-point phonons, permittivity and Born charges with their ground state (10 atoms, 4×4×4 k-mesh, further k-points of its own for the field's response): 63 s on 4 vCPUs (Intel Xeon Platinum 8488C).", "pydefect, finite-size charge corrections, 13 runs: 2 to 3 s each on 4 vCPUs, summing to 27 s.", "Its runs, timed or not, include those on the perfect crystal, and any on an element, but not those behind its hull of competing phases."]}}